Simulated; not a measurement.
{"formula": "Y2CrPt3Ge4", "space_group": "P-4m2", "property": "magnetic ground state among collinear orders", "method": {"name": "r²SCAN", "program": "dft", "known_error": "On metals of V to Ni other than oxides and halides in our tests, it told rightly whether a magnet has a net moment or is an antiferromagnet in 82 of 96, made strong magnets' net moments 14% too large on average, and gave moments to 13 of 22 that have no magnetic order. Its competing phases and elements may have used any of our builds. Put on one zero, their energies agreed within 0.13 meV per atom in nine of ten, but about one magnetic run in fifty ended in another state."}, "notes": ["The moments are spins alone, and a site's is that within a sphere whose radius is about 0.4 of its atom's shortest bond.", "A label such as Ge3 counts that element's sites, in the structure's order.", "The values with spin–orbit coupling rest on a further run, with no atom moved and the spins started along c. All the others leave it out.", "Plain r²SCAN's moments in the antiferromagnetic metals that we tested were about right where the measured ones are large, but 1 to 2 μB too high where those are about 2 μB or less. Plain r²SCAN also gives moments, small or large, to many metals that have no magnetic order."], "caution": "Some of these results are doubtful; see the notes after them.", "values": {"magnetic_order": "antiferromagnetic", "kind_of_order_is_decided_in_this_method": true, "net_moment_μB_per_formula_unit": 0.0, "site_moments_μB": {"Cr": [3.02, -3.02], "Ge3": [0.07, -0.07]}, "with_spin_orbit": {"sizes_of_spin_moments_μB": {"Cr": 3.03}}, "without_it_on_the_same_k_points": {"sizes_of_spin_moments_μB": {"Cr": 3.02}}, "list_of_orders": [{"order": "parallel spins", "energy_meV_per_magnetic_atom": 0}, {"order": "the ground state's order (spins opposed in none of the Cr–Cr pairs at 4.09 Å and all at 10.95 Å)", "energy_meV_per_magnetic_atom": 0.3}, {"order": "spins opposed in 1/4 of the Cr–Cr pairs at 4.09 Å and none at 10.95 Å", "energy_meV_per_magnetic_atom": 26}, {"order": "spins opposed in half of the Cr–Cr pairs at 4.09 Å and all at 10.95 Å", "energy_meV_per_magnetic_atom": 56}, {"order": "spins opposed in all of the Cr–Cr pairs at 4.09 Å and none at 10.95 Å", "energy_meV_per_magnetic_atom": 163}]}, "structure": {"cell": {"a": 4.105, "c": 10.85}, "sites": [["Y", "2g", 0, 0.5, 0.2447], ["Cr", "1a", 0, 0, 0], ["Pt", "1b", 0.5, 0.5, 0], ["Pt", "2g", 0, 0.5, 0.6356], ["Ge", "1c", 0.5, 0.5, 0.5], ["Ge", "1d", 0, 0, 0.5], ["Ge", "2g", 0, 0.5, 0.8611]], "relaxed_in": "r²SCAN", "starting_structure": "a calculated one from the Alexandria database"}, "ground_state": {"method": "r²SCAN", "program": "dft", "energy_above_hull_meV_per_atom": 0}, "notes_on_the_results": {"notes": ["By their coarse meshes of k-points, the list's energies can be several meV off.", "Spins are parallel out to 9.18 Å, and opposed in all of the Cr–Cr pairs at 10.85 Å and in 2/3 at 11.60 Å. The spins form alternating (001) layers, 10.8 Å apart.", "This is the lowest state found from seven collinear starts. The list's distances and energies, per Cr, are from rougher runs with fewer k-points, on the structure relaxed from parallel spins. With the two compared states relaxed and with the full k-points, this state lies 10.1 meV per Cr below parallel spins. The list leaves out further states, from +66 up."]}}